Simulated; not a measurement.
{"formula": "KLiSe2", "space_group": "I-42d", "property": "band gap", "method": {"name": "HSE06, without phonons or spin–orbit coupling", "program": "dft", "known_error": "In our tests HSE06 closed several narrow gaps, of up to 0.3 eV, and an optical one of 0.75 eV. A zero can also be false where the real crystal has a lower symmetry."}, "notes": ["The calculation keeps the crystal's symmetry, so it could miss a gap that needs orbitals or charges to order, or atoms to pair."], "caution": "The crystal's structure or ground state is in some doubt; see the notes after the results.", "values": {"band_gap_eV": 0.0}, "structure": {"cell": {"a": 5.242, "c": 16.384}, "sites": [["K", "4a", 0, 0, 0], ["Li", "4b", 0, 0, 0.5], ["Se", "8d", 0.4389, 0.25, 0.125]], "relaxed_in": "r²SCAN+rVV10", "starting_structure": "a calculated one from the Alexandria database"}, "ground_state": {"method": "r²SCAN+rVV10", "program": "dft", "energy_above_hull_meV_per_atom": 115, "band_gap_eV": 0.0, "magnetic_order": "none"}, "notes_on_the_results": {"notes": ["The bands touch, cross or nearly do, so any gap is under 0.05 eV.", "The band edges aren't followed once the gap has closed, so how far the bands overlap or have crossed is unknown.", "The remaining notes are on the crystal's structure and ground state.", "The ground state's bands, in r²SCAN+rVV10, touch or overlap only slightly, and that functional can close a real gap."]}, "run_times": {"this_property": ["HSE06 single point with band energies (8 atoms, 75 k-points, bands at 7 k-points): 33 s on 16 vCPUs (Intel Xeon)."]}}